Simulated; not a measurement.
{"formula": "Zr4AlC2S", "space_group": "P-6m2", "property": "electron–phonon coupling and superconductivity", "method": {"name": "Harmonic phonons and their coupling to the electrons by linear response in r²SCAN, without spin–orbit coupling, and then the isotropic Eliashberg equations, with an assumed μ* of 0.13, the conventional value (arXiv:cond-mat/9604124), which we take at the phonons' root mean square energy", "program": "dft", "known_error": "In our tests on 39 superconductors it gave 0.3 to 5.5 times the measured transition temperature, and typically 1.3 times, on 20 its λ was typically 1.5 times the value inferred from experiment, and a few metals that hardly superconduct, or don't, got transitions of up to 12 K."}, "notes": ["The mesh of phonons stands for a supercell 13 Å wide. The electrons' smearing of 0.4 eV, with which the phonons were calculated, can hide a weak charge-density wave. For the sums over the Fermi surface, the phonons and their coupling were interpolated onto a much denser mesh.", "A transition temperature of zero means that none was found down to 0.1 K."], "values": {"electron_phonon_coupling_lambda": 0.21, "lambda_by_the_element_that_moves": {"Zr": 0.11, "Al": 0.06, "C": 0.03, "S": 0.01}, "three_lowest_branches_share_of_lambda_percent": 34, "most_strongly_coupled_share_of_the_zone_that_gives_half_of_lambda_percent": 40, "superconducting_temperature_K": 0.0, "superconducting_temperature_at_other_mu_star_K": {"0.10": 0, "0.16": 0}, "superconducting_temperature_anisotropic_K": 0.0, "sommerfeld_coefficient_with_phonon_enhancement_mJ_per_K2_per_mol_of_formula_units": 5.0, "states_of_both_spins_at_fermi_level_per_eV_per_atom": 0.22, "plasma_energy_eV": 3.0, "root_mean_square_fermi_speed_1e6_m_per_s": 0.5, "coupling_weighted_logarithmic_mean_phonon_energy_meV": 22, "coupling_weighted_root_mean_square_phonon_energy_meV": 31, "lambda_times_mean_square_phonon_energy_meV2": 200, "phonon_energy_below_which_half_of_lambda_lies_meV": 22, "highest_phonon_energy_meV": 72}, "structure": {"cell": {"a": 3.376, "c": 13.346}, "sites": [["Zr", "2g", 0, 0, 0.3623], ["Zr", "2h", "1/3", "2/3", 0.1757], ["Al", "1a", 0, 0, 0], ["C", "2i", "2/3", "1/3", 0.2694], ["S", "1d", "1/3", "2/3", 0.5]], "relaxed_in": "r²SCAN", "starting_structure": "a calculated one from the Open Quantum Materials Database"}, "ground_state": {"method": "r²SCAN", "program": "dft", "energy_above_hull_meV_per_atom": 22, "magnetic_order": "none"}, "notes_on_the_results": {"notes": ["With an eighth of the points on the mesh for the Fermi surface, λ comes out 5% higher. The full mesh's density of states is within 3% of the converged one. The phonons' own mesh wasn't refined. At q = (0, 0, 0.5) and q = (0.5, 0, 0.5) in the reciprocal axes of the cell that is given, where a distortion would double the primitive cell, the phonons are merely interpolated, so an instability there could be missed."]}, "run_times": {"this_property": ["r²SCAN single point, 2 runs (8 atoms): 9 s (98 k-points) and 15 s (900 k-points) on 4 vCPUs (Intel Xeon).", "r²SCAN relaxation (8 atoms, 363 k-points, 3 steps): 7 s on 4 vCPUs (AMD EPYC).", "r²SCAN DFPT electron–phonon coupling with its ground state, Boltzmann resistivity and Eliashberg equations (8 atoms, 128 k-points, 16-point q-mesh, 3,456-point fine k- and q-mesh): 12 min on 16 vCPUs (Intel Xeon).", "Together these used 3.4 vCPU-hours."]}}